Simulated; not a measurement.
{"formula": "YAu4Zn2", "space_group": "I4/mmm", "property": "electric field gradients and quadrupole couplings", "method": {"name": "r²SCAN", "program": "dft", "known_error": "These runs use's own PAW data, which differ from the ground state's."}, "notes": ["The gradients are for atoms at rest. Vzz is the tensor's principal value of largest size. A coupling is the size of eQVzz/h, for the isotope's tabulated quadrupole moment Q (Stone, IAEA, INDC(NDS)-0833, 2021).", "Spin–orbit coupling is left out, which can move the gradients at and beside Au. In our tests it moved some heavy elements' by next to nothing, and Bi's in Bi₂Se₃ by over half."], "caution": "Some of these results are doubtful; see the notes after them.", "structure": {"cell": {"a": 6.925, "c": 5.275}, "sites": [["Y", "2a", 0, 0, 0], ["Au", "8h", 0.2997, 0.2997, 0], ["Zn", "4d", 0, 0.5, 0.25]], "relaxed_in": "r²SCAN", "starting_structure": "a calculated one from the Alexandria database"}, "values": {"sites": {"Y": {"Vzz_1e21_V_per_m2": 1.09, "asymmetry": 0.0}, "Au": {"Vzz_1e21_V_per_m2": -11.5, "asymmetry": 0.99, "isotope": "197Au", "quadrupole_coupling_size_MHz": 152, "highest_NQR_line_MHz": 87.8}, "Zn": {"Vzz_1e21_V_per_m2": null}}}, "ground_state": {"method": "r²SCAN", "program": "dft", "energy_above_hull_meV_per_atom": 0, "magnetic_order": "none"}, "notes_on_the_results": {"notes": ["In 10²¹ V/m², Vzz comes out as +0.03 (asymmetry 0.00) at Zn. That isn't given as a value, since it changes much with the k-points.", "By Löwdin's projections in the DFT code, Au's d orbitals hold 9.71 electrons, and dxy + dx²−y² − (dxz + dyz)/2 − dz² is 0.00, with z along the axis of Vzz. These counts move charge from anions to cations, so they compare only between sites with like neighbours, and to about 0.03 electron. A positive imbalance makes Vzz more positive, but uneven p orbitals, which aren't counted, often outweigh it.", "The gradient at Au is less sure than the known error says. Those of linear gold(I) were 11 to 38% too small, and those of square-planar gold(III) up to 1.9 mm/s off, most of all where the measured one is near zero.", "At Y, a coarser mesh of k-points may change the gradient by up to a quarter, or by 0.04 × 10²¹ V/m² where it is small.", "Where the asymmetry is near 1, Vzz's sign and axis say little."]}, "run_times": {"this_property": ["r²SCAN single point with electric field gradients (7 atoms, 16×16×16 k-mesh): 52 s on 4 vCPUs (Intel Xeon).", "r²SCAN single point with electric field gradients on a coarser k-mesh as a check (7 atoms, 1,536 k-points): 25 s on 4 vCPUs (Intel Xeon).", "r²SCAN single point (7 atoms, 720 k-points): 17 s on 4 vCPUs (AMD EPYC).", "Together these used 6.3 vCPU-minutes."]}}